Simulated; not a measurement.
{"formula": "GeSb2Te4", "space_group": "R3m", "property": "point defect", "of": {"defect": "interstitial Sb"}, "method": {"name": "r²SCAN+rVV10 supercell at one k-point, searched from several starting structures in PBEsol, corrected for its size, and set against HSE06's band edges", "program": "VASP 6.6.1, with our DFT code for the band edges and the permittivity, and pydefect 0.10.1 for the correction", "known_error": "This sort of defect wasn't checked systematically, but donors' levels deeper than 0.1 eV were 0.4 eV from measured ones on average, and anion vacancies' 0.6 eV; formation energies were 0.5 eV off for Schottky and Frenkel pairs, nearly all in halides, and a like calculation of neutral oxygen vacancies was 0.8 eV off."}, "notes": ["Each charge's spin was chosen at a k-point that splits degenerate levels, and in PBEsol unless another came close there, so a higher one may be the true one. Only its likeliest places were calculated, so a lower one may have been missed. Only the nearest neighbours are listed, so longer bonds may be left out.", "The remaining notes are on the crystal's structure and ground state.", "Without spin–orbit coupling, a narrow gap in r²SCAN+rVV10 of a compound of Sb, Te, Hg or Tl can be too wide as well as too narrow.", "With spin–orbit coupling a gap in r²SCAN+rVV10 is usually too narrow, so it needn't be nearer the real one than the gap without."], "caution": "Some of these results are doubtful; see the notes after them.", "values": {"host_band_gap_eV": 0.4, "stable_charges": [3, 1], "further_charges_may_be_stable": true, "transition_levels": [{"charges": "+3/+1", "above_valence_band_eV": 0.2, "below_conduction_band_eV": 0.2}], "formation_energy_with_fermi_level_at_valence_band_top_eV": {"+3": 1.99, "+2": 2.24, "+1": 2.4}, "formation_energy_with_fermi_level_in_mid_gap_eV": 2.6, "growth_for_these_energies": {"favours_the_defect": "most", "chemical_potentials_from_elements_at_0_K_eV": {"Sb": -0.11}, "in_equilibrium_with": ["the phases into which the crystal would decompose, in its place", "elemental Ge", "solid GeSbTe₃ (structure by analogy)", "solid GeSb₆Te₁₀ (structure by analogy)"]}, "capture_of_a_carrier": {"charge_before": 2, "captures": "electron", "zero_phonon_line_eV": 0.24, "relaxation_energy_eV": 0.05, "mean_phonon_energy_meV": null, "huang_rhys_factor": null, "classical_barrier_to_nonradiative_capture_eV": null, "emission_peak_if_radiative_eV": 0.19, "emission_width_at_300_K_eV": 0.12}}, "structure": {"cell": {"a": 4.243, "c": 41.948}, "sites": [["Ge", "3a", 0, 0, 0], ["Sb", "3a", 0, 0, 0.1452], ["Sb", "3a", 0, 0, 0.5739], ["Te", "3a", 0, 0, 0.2821], ["Te", "3a", 0, 0, 0.4379], ["Te", "3a", 0, 0, 0.7], ["Te", "3a", 0, 0, 0.8603]], "relaxed_in": "r²SCAN+rVV10", "starting_structure": "a calculated one from the Materials Project"}, "ground_state": {"method": "r²SCAN+rVV10", "program": "our DFT code", "energy_above_hull_meV_per_atom": 15, "magnetic_order": "none"}, "notes_on_the_results": {"notes": ["Charges from +3 to +1 were calculated, in a supercell of 49 atoms whose images lie 11.2 Å apart. There, at one mean-value k-point, away from Γ, VASP relaxed 14 defect structures with PBEsol, and then, with r²SCAN+rVV10, the best at each charge that the defect held. A relaxation stops, often at its first step in the second functional, once it is predicted to gain under 4 meV more in the first or 8 meV in the second, and that gain is counted. One that runs out of steps may have up to 50 meV left. The size correction (after Kumagai and Oba) uses a static permittivity of 34 to 156 by axis, from our DFT code's perturbation theory with r²SCAN. That functional gives this crystal a direct gap of only 0.25 eV, so the permittivity is a rough one, from a coarse k-mesh that avoids the points of high symmetry.", "Aligned by the mean electrostatic potential, HSE06's valence-band top lies 0.05 eV below r²SCAN+rVV10's, and its conduction-band bottom 0.07 eV above r²SCAN+rVV10's, whose gap is 0.28 eV with the supercell's settings. Spin–orbit coupling is left out, and may narrow that gap by up to a few tenths of an eV. Unless it is said below, a deep level stays put while those edges move, so its depth changes by that edge's shift.", "The level (+3/+1) takes more than one electron at once, but there the charge +2 lies 0.04 eV higher, so near that a negative U isn't shown.", "At a charge of +3, it has 6 Te at 2.94 to 3.07 Å, 1 Ge at 3.20 Å and 1 Sb at 3.58 Å. At a charge of +1, it has 1 Ge at 2.68 Å and 3 Te at 2.81 to 3.18 Å, and one Ge atom has moved 0.7 Å away from it.", "These energies put the crystal 15 meV per atom above its competing phases of other formulas, which is within the functional's error, so it is taken as level with them, which narrows the chemical potentials' range or fixes them. From its element at 0 K, whatever else that would form, it costs 0.11 eV less.", "At a charge of +2 the defect can capture an electron from the conduction-band bottom, which frees 0.24 eV. The atoms then move, by 3.5 amu^½ Å in mass-weighted distance, and give 0.05 eV to phonons, so the emission peaks at 0.19 eV. They relax too little within the cell for the phonons' energy to be told from noise, but by a classical estimate the band is 0.12 eV wide at half its height at 300 K. As it came, that energy is 16 meV, for a Huang–Rhys factor of 2.9, which is only for information. The two states' parabolas cross 0.20 eV up, which is the classical barrier to capture without light. Any error in HSE06's gap passes into these energies. This capture is at the level (+2/+1), 0.16 eV above the valence-band top and 0.24 eV below the conduction-band bottom. That isn't among the levels above, since the state at a charge of +2 misses being stable by 0.04 eV where it comes nearest. In that state, with one unpaired electron, it has 1 Ge at 2.77 Å and 4 Te at 2.86 to 3.19 Å, and one Ge atom has moved 0.8 Å away from it. With so little relaxation the barrier can't be told from noise either. In our tests in GaN, this method's emission peaks were 0.15 to 0.9 eV too low.", "No run was made at a negative charge, since the search stops where PBEsol shows no level of the defect's own for more electrons, so such a state isn't ruled out. That near the valence-band top, and at so high a charge, (+3/+1) may not lie in the gap at all, given the error of the correction for the cell's size. The search stops at a charge of +3, though the defect has more electrons to lose. So a level may be missing, and the formation energy too high where the Fermi level is low.", "No charge more negative than +1 was calculated. The defect may rearrange again to take more carriers, so which of those are stable isn't known.", "These numbers aren't settled, and are only for information. With the Fermi level at the valence-band top, the formation energy came out at 2.80 eV at a charge of 0. Counted from the valence-band top, the runs put the level (+1/0) at 0.40 eV.", "The remaining notes are on the crystal's structure and ground state.", "Another structure of this formula, one from Alexandria in space group R-3m, lies 7 meV per atom below the crystal."]}, "run_times": {"this_property": ["Our DFT code, r²SCAN single point, 2 runs (7 atoms): 5 s (49 k-points) and 8 s (196 k-points) on 4 vCPUs (AMD EPYC 9R45).", "Our DFT code, r²SCAN single point with band energies, 4 runs (7 atoms): from 6 s (121 k-points, bands at 3 k-points) to 14 s (121 k-points, bands at 88 k-points) on 4 vCPUs, summing to 39 s.", "Our DFT code, HSE06 single point with band energies, 2 runs (7 atoms, 100 k-points, bands at 3 k-points): 74 to 80 s each on 16 vCPUs (AMD EPYC).", "Our DFT code, r²SCAN DFPT permittivity and Born charges with their ground state (7 atoms, 49 k-points): 4.8 min on 4 vCPUs (Intel Xeon 6975P-C).", "Our DFT code, r²SCAN DFPT Γ-point phonons with their ground state (7 atoms, 49 k-points): 14 min on 4 vCPUs (AMD EPYC 9R45).", "pydefect, finite-size charge corrections, 20 runs: 2 to 3 s each on 4 vCPUs, summing to 44 s.", "Its runs, timed or not, include those on the perfect crystal, and any on an element, but not those behind its hull of competing phases."]}}